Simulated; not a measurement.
{"formula": "LiGdPdSn", "space_group": "F-43m", "property": "effective masses", "method": {"name": "r²SCAN without spin–orbit coupling or phonons, as the bare bands' conductivity masses, averaged over each edge's carriers at 300 K", "program": "The DFT code and BoltzTraP2 26.3.1", "known_error": "We have no test on magnets, whose masses depend strongly on the functional."}, "notes": ["The distance to the next band is the least at one k-point, among the states within 0.1 eV of the edge.", "The masses are averaged over magnetic domains.", "The moments are held in their order, which a real crystal may have lost at 300 K. Another order, even of nearly the same energy, can halve or double a heavy mass.", "The remaining notes are on the crystal's structure and ground state.", "In an intermetallic compound, boride, carbide or silicide of a transition metal, the gap in r²SCAN can be too wide as well as too narrow.", "r²SCAN can choose the wrong magnetic order, or give one to a crystal that really has none."], "structure": {"cell": {"a": 6.755}, "sites": [["Li", "4a", 0, 0, 0], ["Gd", "4c", 0.25, 0.25, 0.25], ["Pd", "4b", 0.5, 0.5, 0.5], ["Sn", "4d", 0.75, 0.75, 0.75]], "relaxed_in": "r²SCAN", "starting_structure": "a calculated one from the Open Quantum Materials Database"}, "values": {"electron_mass_mₑ": 0.59, "electron_density_of_states_mass_mₑ": 3.4, "effective_density_of_conduction_states_at_300_K_per_cm3": 1.6e+20, "distance_to_the_next_conduction_band_of_its_spin_eV": 0.94, "hole_mass_mₑ": 0.27, "hole_density_of_states_mass_mₑ": 1.2, "effective_density_of_valence_states_at_300_K_per_cm3": 3.1e+19, "distance_to_the_next_valence_band_of_its_spin_eV": 0.23}, "ground_state": {"method": "r²SCAN", "program": "dft", "energy_above_hull_meV_per_atom": 0, "magnetic_order": "antiferromagnetic"}, "notes_on_the_results": {"notes": ["The magnetic cell is twice as large as the crystal's primitive cell. That folds the bands, so the next band can be the same one, brought from another wavevector."]}, "run_times": {"this_property": ["r²SCAN single point with band energies, 7 runs (8 atoms, 1,372 k-points, spin-polarised): from 29 s (bands at 264 k-points) to 73 s (bands at 2 k-points) on 16 vCPUs, summing to 5.2 min.", "BoltzTraP2, band interpolation and Boltzmann transport (8 atoms, 8 bands, 758 irreducible k-points): 44 s on 4 vCPUs (AMD EPYC).", "Together these used 87 vCPU-minutes."]}}